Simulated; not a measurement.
{"material": "amorphous Al₀.₈Er₀.₂O₁.₅ on Si", "family": "amorphous insulators on silicon, germanium and other cubic channels", "design": {"channel": "Si", "host": "Al", "guest": "Er", "share": 0.2, "nitrogen": 0}, "what": "one periodic stack of amorphous Al₀.₈Er₀.₂O₁.₅ and Si(001), with two interfaces", "formula": "Al40Er10O91Si88", "method": "A stack is periodic, with two abrupt interfaces on Si(001), and has no native oxide, interlayer, hydrogen or fixed charge. The insulator has just enough extra anions to take the electrons of the faces' cut bonds. The insulator was melted and quenched between the faces by the learned potential PET-MAD, with every mass set to 25 u, under restraints that keep the channel whole, its back bonds free of anions, the anions apart and the film unpolarised. Then r²SCAN relaxed it for up to about eight steps at one k-point, with the channel's inner planes held, and lined up the two sides by the potentials at their atoms. The insulator's edges are medians over 6 cells of the glass alone, which PET-MAD quenched and r²SCAN relaxed. They are from PBE0 with 1/ε∞ of exact exchange, in one snapshot of PET-MAD's zero-point and 300 K vibrations. The channel's edges are HSE06's at r²SCAN's lattice, with the valence edge raised as spin–orbit coupling raises r²SCAN's. The code is our DFT code, but for the channel's lattice and spin–orbit shift and the glass's ε∞, which are VASP's.", "check_against_measurements": {"summary": "This method failed its check, against internal photoemission from one group on 12 channels and photoemission from seven groups on silicon. Between channels, a change in the insulator's conduction edge over the channel's valence edge was 0.68 eV off (root mean square), where 0.5 was allowed and predicting no change gives 0.70. A change of insulator was 0.69 eV off for electrons, against 0.64, and 0.87 for holes, against 0.92. Without silica, both were about twice as far off as predicting no change. Against internal photoemission, the conduction edges of insulators other than silica lay 0.5 eV too low on silicon, on average, and 0.5 eV too high on germanium. Barriers for holes were 0.7 eV too high on average, and Al₂O₃'s and HfO₂'s on silicon 0.9 to 2.3 eV too high. Nine of the alloy channels weren't compared, SiGe among them. The channel's gap, which the barrier for electrons subtracts, is unchecked, as are the density, the permittivity and the bonds.", "properties": {}}, "known_limit": "Where our DFT code holds a lanthanide's 4f shell in the core, it uses pslibrary's PAW files with an added f projector. That projector was set by agreement with VASP, so a repeat in VASP isn't wholly independent.", "caveats": ["The potential feels no long-range field, and it sets where the ions near the interface end up, and so the interface's dipole. Melting eight pairs again in r²SCAN moved their mean barriers by up to 0.7 eV, and the standard errors leave that out.", "A stack has a gap if r²SCAN gives it over 0.3 eV at its one k-point. The others are averaged in, and the mean is unsound if they are the majority.", "The learned potential treated Er as Y. DFT has Er with its 4f shell in the core, so the edges leave out any 4f levels.", "By our own rule, a cell is partly crystallised if its cations' strongest Bragg peak is over half a perfect crystal's. Glassy ones have 0.15 to 0.4 of it, and some lie between.", "The hybrid's gaps of these glasses can miss those of real films by about 2 eV either way. Silica's is 9.9 eV against a measured 8.9 (Afanas'ev and Stesmans, 2000)."], "why_null": "On silicon, melts by this potential put the conduction edges of Al₂O₃, AlN and ZrO₂ 0.9 to 1.7 eV below those from internal photoemission, so such melts' barriers are left null where the cations are mostly Al or mostly Zr.", "against_photoemission": "This very pair wasn't compared. In the check's Al₂O₃ on Si, the insulator's conduction edge over the channel's valence edge is 1.37 eV below the median of 4 series of measurements (whose values span 0.6 eV), and the barrier for holes is 1.87 eV above the median of 6 series of measurements (whose values span 1.0 eV). This design may miss by another amount.", "this_stack": {"electron_barrier_ev": null, "hole_barrier_ev": null, "r2scan_gap_at_one_k_point_ev": 0.35}, "mean_of_all_stacks": {"electron_barrier_ev": null, "hole_barrier_ev": null, "percent_with_a_gap": 100.0}, "partly_crystallised": false, "strongest_bragg_peak_of_the_cations": 0.173, "mean_atom_of_the_channel_faces": {"bonds_to_insulator_anions": 1.875, "bonds_to_insulator_cations": 0.125, "bonds_along_the_face": 0.125, "share_with_under_four_bonds": 0.0}, "largest_force_left_ev_angstrom": 0.029, "quench_ps": 13.8, "structure_from_learned_potential": {"lattice_angstrom": [[10.88, 0.0, 0.0], [0.0, 10.88, 0.0], [0.0, 0.0, 31.162]], "sites_fractional": [["Si", 0.0306, 0.0257, 0.4409], ["Si", 0.2339, 0.2369, 0.4317], ["Si", 0.0036, 0.5192, 0.4382], ["Si", 0.2222, 0.7242, 0.4398], ["Si", 0.5171, 0.0321, 0.4349], ["Si", 0.7291, 0.2413, 0.4376], ["Si", 0.5369, 0.5396, 0.4377], ["Si", 0.7041, 0.7078, 0.4369], ["Si", 0.1164, 0.3791, 0.3928], ["Si", 0.3742, 0.1277, 0.3889], ["Si", 0.1246, 0.8748, 0.3953], ["Si", 0.3747, 0.6262, 0.3954], ["Si", 0.625, 0.383, 0.3927], ["Si", 0.877, 0.1261, 0.3967], ["Si", 0.6193, 0.8723, 0.3954], ["Si", 0.8663, 0.6264, 0.3927], ["Si", 0.9964, 0.2493, 0.3498], ["Si", 0.2491, 0.9956, 0.3492], ["Si", 0.9974, 0.7525, 0.3505], ["Si", 0.2506, 0.4997, 0.3504], ["Si", 0.5013, 0.2554, 0.3485], ["Si", 0.7514, 0.9979, 0.3518], ["Si", 0.496, 0.7512, 0.35], ["Si", 0.7512, 0.4994, 0.3481], ["Si", 0.125, 0.125, 0.3055], ["Si", 0.375, 0.375, 0.3055], ["Si", 0.125, 0.625, 0.3055], ["Si", 0.375, 0.875, 0.3055], ["Si", 0.625, 0.125, 0.3055], ["Si", 0.875, 0.375, 0.3055], ["Si", 0.625, 0.625, 0.3055], ["Si", 0.875, 0.875, 0.3055], ["Si", 0.0, 0.0, 0.2619], ["Si", 0.25, 0.25, 0.2619], ["Si", 0.0, 0.5, 0.2619], ["Si", 0.25, 0.75, 0.2619], ["Si", 0.5, 0.0, 0.2619], ["Si", 0.75, 0.25, 0.2619], ["Si", 0.5, 0.5, 0.2619], ["Si", 0.75, 0.75, 0.2619], ["Si", 0.125, 0.375, 0.2182], ["Si", 0.375, 0.125, 0.2182], ["Si", 0.125, 0.875, 0.2182], ["Si", 0.375, 0.625, 0.2182], ["Si", 0.625, 0.375, 0.2182], ["Si", 0.875, 0.125, 0.2182], ["Si", 0.625, 0.875, 0.2182], ["Si", 0.875, 0.625, 0.2182], ["Si", 0.0, 0.25, 0.1746], ["Si", 0.25, 0.0, 0.1746], ["Si", 0.0, 0.75, 0.1746], ["Si", 0.25, 0.5, 0.1746], ["Si", 0.5, 0.25, 0.1746], ["Si", 0.75, 0.0, 0.1746], ["Si", 0.5, 0.75, 0.1746], ["Si", 0.75, 0.5, 0.1746], ["Si", 0.125, 0.125, 0.1309], ["Si", 0.375, 0.375, 0.1309], ["Si", 0.125, 0.625, 0.1309], ["Si", 0.375, 0.875, 0.1309], ["Si", 0.625, 0.125, 0.1309], ["Si", 0.875, 0.375, 0.1309], ["Si", 0.625, 0.625, 0.1309], ["Si", 0.875, 0.875, 0.1309], ["Si", 0.0033, 0.9967, 0.0872], ["Si", 0.2516, 0.2495, 0.0895], ["Si", 0.9976, 0.5041, 0.0863], ["Si", 0.2567, 0.7414, 0.086], ["Si", 0.5067, 0.9949, 0.0865], ["Si", 0.7433, 0.2533, 0.085], ["Si", 0.501, 0.4949, 0.0843], ["Si", 0.757, 0.7454, 0.0869], ["Si", 0.1294, 0.3781, 0.0468], ["Si", 0.3855, 0.1325, 0.0467], ["Si", 0.1324, 0.8654, 0.0435], ["Si", 0.3703, 0.6116, 0.0387], ["Si", 0.6259, 0.3756, 0.0351], ["Si", 0.8674, 0.1198, 0.0452], ["Si", 0.6308, 0.8645, 0.0428], ["Si", 0.8842, 0.6306, 0.0385], ["Si", 0.0187, 0.231, 0.0105], ["Si", 0.245, 0.0183, 0.0086], ["Si", 0.0004, 0.775, 0.9916], ["Si", 0.2501, 0.471, 0.9924], ["Si", 0.467, 0.2678, 0.9939], ["Si", 0.7773, 0.9701, 0.0001], ["Si", 0.5228, 0.7178, 0.0001], ["Si", 0.7429, 0.5246, 0.9932], ["Al", 0.2103, 0.9217, 0.6094], ["O", 0.2709, 0.4738, 0.5364], ["O", 0.9581, 0.0721, 0.8167], ["O", 0.9201, 0.3447, 0.6407], ["O", 0.3341, 0.0938, 0.8745], ["O", 0.7222, 0.0208, 0.9561], ["O", 0.6748, 0.2915, 0.6937], ["O", 0.4567, 0.7799, 0.9592], ["Al", 0.0238, 0.5249, 0.8253], ["O", 0.452, 0.0461, 0.7891], ["Al", 0.7256, 0.2949, 0.845], ["Er", 0.9897, 0.4315, 0.9175], ["O", 0.3048, 0.5357, 0.7393], ["Er", 0.161, 0.7184, 0.8831], ["O", 0.938, 0.4781, 0.4812], ["Al", 0.5321, 0.3315, 0.666], ["O", 0.5836, 0.5833, 0.7307], ["O", 0.6617, 0.7151, 0.662], ["O", 0.5356, 0.8435, 0.7301], ["O", 0.1835, 0.1545, 0.8131], ["O", 0.8239, 0.5733, 0.6187], ["O", 0.6584, 0.4447, 0.8477], ["Er", 0.0007, 0.1738, 0.5933], ["Al", 0.3268, 0.0911, 0.6944], ["O", 0.116, 0.1066, 0.001], ["Al", 0.8934, 0.9715, 0.6885], ["O", 0.4737, 0.2377, 0.6207], ["Er", 0.6288, 0.145, 0.7577], ["O", 0.3571, 0.3666, 0.9811], ["O", 0.461, 0.2629, 0.536], ["Al", 0.6919, 0.9487, 0.9079], ["O", 0.8679, 0.0352, 0.5624], ["Al", 0.3289, 0.1652, 0.6022], ["O", 0.5245, 0.9628, 0.9041], ["O", 0.4132, 0.3786, 0.701], ["O", 0.6091, 0.0918, 0.55], ["O", 0.9129, 0.2872, 0.7188], ["O", 0.7594, 0.7566, 0.4814], ["O", 0.0925, 0.3913, 0.8518], ["O", 0.9335, 0.3528, 0.5576], ["Al", 0.7167, 0.0023, 0.5784], ["O", 0.6128, 0.9398, 0.6233], ["O", 0.5727, 0.2209, 0.8423], ["O", 0.878, 0.5241, 0.8002], ["O", 0.7458, 0.0553, 0.698], ["O", 0.0199, 0.9827, 0.7255], ["O", 0.0853, 0.5294, 0.596], ["O", 0.0293, 0.2576, 0.9573], ["Al", 0.1264, 0.1295, 0.9439], ["O", 0.6861, 0.3707, 0.564], ["Al", 0.1811, 0.0439, 0.854], ["Al", 0.6168, 0.0627, 0.6604], ["O", 0.629, 0.621, 0.982], ["O", 0.8701, 0.5396, 0.7025], ["O", 0.6182, 0.7144, 0.8132], ["Al", 0.8169, 0.66, 0.6689], ["O", 0.1601, 0.7316, 0.727], ["O", 0.9706, 0.7715, 0.54], ["Al", 0.5093, 0.7951, 0.907], ["O", 0.7789, 0.5645, 0.5402], ["Er", 0.7563, 0.4263, 0.7537], ["Al", 0.5348, 0.7078, 0.6989], ["Al", 0.2421, 0.3804, 0.7184], ["O", 0.0976, 0.9928, 0.5763], ["O", 0.1507, 0.6225, 0.8147], ["Er", 0.7724, 0.6429, 0.8545], ["Al", 0.4102, 0.9071, 0.7606], ["Al", 0.8152, 0.2172, 0.6702], ["O", 0.2014, 0.2678, 0.5951], ["O", 0.1138, 0.6188, 0.4506], ["O", 0.5774, 0.4623, 0.6343], ["O", 0.2293, 0.2099, 0.7116], ["O", 0.9938, 0.9753, 0.4867], ["Al", 0.2169, 0.4275, 0.5873], ["Al", 0.5944, 0.2418, 0.5768], ["Er", 0.1641, 0.6695, 0.5382], ["Al", 0.9731, 0.4153, 0.69], ["O", 0.8902, 0.8779, 0.9857], ["O", 0.3604, 0.7648, 0.785], ["Al", 0.2033, 0.318, 0.8188], ["O", 0.1495, 0.3595, 0.7678], ["O", 0.4531, 0.0083, 0.4801], ["Al", 0.4607, 0.5722, 0.625], ["Al", 0.9836, 0.9357, 0.5409], ["O", 0.1402, 0.8543, 0.6565], ["Al", 0.5135, 0.3899, 0.8244], ["O", 0.487, 0.1868, 0.9509], ["O", 0.3182, 0.5065, 0.6205], ["O", 0.8621, 0.8093, 0.6892], ["O", 0.8539, 0.7971, 0.8158], ["O", 0.9761, 0.5966, 0.8757], ["Er", 0.2055, 0.6504, 0.6576], ["Al", 0.4245, 0.154, 0.8314], ["Er", 0.7228, 0.7953, 0.7613], ["O", 0.5558, 0.3578, 0.7693], ["Al", 0.8255, 0.4098, 0.5189], ["O", 0.4428, 0.5299, 0.8068], ["O", 0.728, 0.9815, 0.782], ["O", 0.4147, 0.6834, 0.6637], ["O", 0.0693, 0.1012, 0.8936], ["Al", 0.4158, 0.0694, 0.9228], ["O", 0.8536, 0.2702, 0.8791], ["O", 0.6734, 0.7867, 0.8999], ["O", 0.2705, 0.0419, 0.9534], ["O", 0.2823, 0.0517, 0.6413], ["O", 0.7665, 0.302, 0.4819], ["O", 0.3489, 0.0516, 0.5638], ["Al", 0.9371, 0.4613, 0.5997], ["Al", 0.6815, 0.5188, 0.5882], ["Al", 0.237, 0.658, 0.7688], ["O", 0.1663, 0.8889, 0.8555], ["O", 0.3643, 0.3092, 0.8279], ["O", 0.6267, 0.1326, 0.4434], ["O", 0.9313, 0.0986, 0.6539], ["O", 0.8192, 0.4824, 0.9514], ["O", 0.1271, 0.455, 0.685], ["O", 0.287, 0.9586, 0.7266], ["Al", 0.8144, 0.7232, 0.5324], ["O", 0.7039, 0.1597, 0.6222], ["Al", 0.3837, 0.3858, 0.5081], ["O", 0.8035, 0.0104, 0.8729], ["Al", 0.144, 0.884, 0.7113], ["Er", 0.0533, 0.1684, 0.7563], ["Al", 0.4621, 0.6831, 0.8214], ["Al", 0.4578, 0.0938, 0.5269], ["Al", 0.9214, 0.129, 0.8687], ["O", 0.4886, 0.4854, 0.4828], ["O", 0.2413, 0.7681, 0.5903], ["O", 0.0689, 0.7518, 0.9472], ["Al", 0.4612, 0.4813, 0.7473], ["O", 0.5638, 0.6464, 0.5878], ["O", 0.135, 0.1327, 0.4473], ["O", 0.7327, 0.8271, 0.5686], ["O", 0.4069, 0.722, 0.8729], ["Al", 0.8444, 0.9563, 0.8198], ["O", 0.7702, 0.2576, 0.792], ["O", 0.1666, 0.4989, 0.9507], ["O", 0.3057, 0.301, 0.4696], ["O", 0.4932, 0.1019, 0.6953], ["Al", 0.6307, 0.7821, 0.61], ["O", 0.2607, 0.7647, 0.4869]]}, "structure_after_r2scan": {"lattice_angstrom": [[10.88, 0.0, 0.0], [0.0, 10.88, 0.0], [0.0, 0.0, 31.162]], "sites_fractional": [["Si", 0.0295, 0.0294, 0.4422], ["Si", 0.2322, 0.2395, 0.4333], ["Si", 0.0007, 0.5209, 0.4391], ["Si", 0.2195, 0.7249, 0.441], ["Si", 0.5141, 0.0363, 0.4373], ["Si", 0.7275, 0.2439, 0.4395], ["Si", 0.5372, 0.5417, 0.4401], ["Si", 0.7025, 0.7095, 0.4389], ["Si", 0.1145, 0.3804, 0.3932], ["Si", 0.3724, 0.1298, 0.3897], ["Si", 0.1231, 0.8771, 0.3957], ["Si", 0.3746, 0.6263, 0.3961], ["Si", 0.6228, 0.3857, 0.3934], ["Si", 0.8757, 0.1283, 0.3971], ["Si", 0.6174, 0.8741, 0.3968], ["Si", 0.8631, 0.6293, 0.3931], ["Si", 0.9965, 0.2495, 0.3501], ["Si", 0.2491, 0.9966, 0.3496], ["Si", 0.997, 0.7524, 0.3514], ["Si", 0.2502, 0.5, 0.3514], ["Si", 0.5017, 0.2554, 0.3496], ["Si", 0.7505, 0.9981, 0.3531], ["Si", 0.4961, 0.7517, 0.3506], ["Si", 0.751, 0.4995, 0.3485], ["Si", 0.125, 0.125, 0.3055], ["Si", 0.375, 0.375, 0.3055], ["Si", 0.125, 0.625, 0.3055], ["Si", 0.375, 0.875, 0.3055], ["Si", 0.625, 0.125, 0.3055], ["Si", 0.875, 0.375, 0.3055], ["Si", 0.625, 0.625, 0.3055], ["Si", 0.875, 0.875, 0.3055], ["Si", 0.0, 0.0, 0.2619], ["Si", 0.25, 0.25, 0.2619], ["Si", 0.0, 0.5, 0.2619], ["Si", 0.25, 0.75, 0.2619], ["Si", 0.5, 0.0, 0.2619], ["Si", 0.75, 0.25, 0.2619], ["Si", 0.5, 0.5, 0.2619], ["Si", 0.75, 0.75, 0.2619], ["Si", 0.125, 0.375, 0.2182], ["Si", 0.375, 0.125, 0.2182], ["Si", 0.125, 0.875, 0.2182], ["Si", 0.375, 0.625, 0.2182], ["Si", 0.625, 0.375, 0.2182], ["Si", 0.875, 0.125, 0.2182], ["Si", 0.625, 0.875, 0.2182], ["Si", 0.875, 0.625, 0.2182], ["Si", 0.0, 0.25, 0.1746], ["Si", 0.25, 0.0, 0.1746], ["Si", 0.0, 0.75, 0.1746], ["Si", 0.25, 0.5, 0.1746], ["Si", 0.5, 0.25, 0.1746], ["Si", 0.75, 0.0, 0.1746], ["Si", 0.5, 0.75, 0.1746], ["Si", 0.75, 0.5, 0.1746], ["Si", 0.125, 0.125, 0.1309], ["Si", 0.375, 0.375, 0.1309], ["Si", 0.125, 0.625, 0.1309], ["Si", 0.375, 0.875, 0.1309], ["Si", 0.625, 0.125, 0.1309], ["Si", 0.875, 0.375, 0.1309], ["Si", 0.625, 0.625, 0.1309], ["Si", 0.875, 0.875, 0.1309], ["Si", 0.0045, 0.9969, 0.0872], ["Si", 0.252, 0.2485, 0.0898], ["Si", 0.998, 0.5038, 0.0868], ["Si", 0.2576, 0.7412, 0.0861], ["Si", 0.5076, 0.9942, 0.0868], ["Si", 0.744, 0.2523, 0.0854], ["Si", 0.5013, 0.4941, 0.0842], ["Si", 0.758, 0.7453, 0.087], ["Si", 0.1299, 0.3778, 0.0476], ["Si", 0.3868, 0.1325, 0.0471], ["Si", 0.134, 0.8659, 0.0435], ["Si", 0.3715, 0.6122, 0.0386], ["Si", 0.6274, 0.3745, 0.0356], ["Si", 0.8677, 0.1197, 0.0451], ["Si", 0.6317, 0.8648, 0.0429], ["Si", 0.8869, 0.6311, 0.039], ["Si", 0.0195, 0.232, 0.0107], ["Si", 0.245, 0.0212, 0.0088], ["Si", 0.0028, 0.7754, 0.9923], ["Si", 0.2505, 0.4697, 0.9938], ["Si", 0.4676, 0.2683, 0.9953], ["Si", 0.7793, 0.969, 0.0005], ["Si", 0.5274, 0.7163, 0.0004], ["Si", 0.7473, 0.5228, 0.9951], ["Al", 0.221, 0.9412, 0.6078], ["O", 0.2684, 0.484, 0.5368], ["O", 0.961, 0.0808, 0.8158], ["O", 0.9214, 0.3579, 0.642], ["O", 0.3382, 0.1005, 0.8747], ["O", 0.7254, 0.0215, 0.9565], ["O", 0.6783, 0.3055, 0.6947], ["O", 0.4632, 0.7796, 0.9595], ["Al", 0.027, 0.5306, 0.8256], ["O", 0.4587, 0.0569, 0.7899], ["Al", 0.7304, 0.305, 0.8452], ["Er", 0.9925, 0.4359, 0.9178], ["O", 0.307, 0.5475, 0.7418], ["Er", 0.1573, 0.7248, 0.8829], ["O", 0.9344, 0.4797, 0.482], ["Al", 0.5338, 0.3447, 0.6678], ["O", 0.5851, 0.5963, 0.7317], ["O", 0.6634, 0.7272, 0.6632], ["O", 0.5384, 0.8548, 0.7312], ["O", 0.1869, 0.1634, 0.8131], ["O", 0.8231, 0.5834, 0.6207], ["O", 0.6633, 0.4547, 0.8484], ["Er", 0.0011, 0.1847, 0.5946], ["Al", 0.3293, 0.1089, 0.6963], ["O", 0.1154, 0.1073, 0.0008], ["Al", 0.8958, 0.9851, 0.6894], ["O", 0.4744, 0.2503, 0.6229], ["Er", 0.6336, 0.1543, 0.7585], ["O", 0.3581, 0.3667, 0.9822], ["O", 0.449, 0.2661, 0.5401], ["Al", 0.697, 0.9525, 0.9075], ["O", 0.8691, 0.0469, 0.5644], ["Al", 0.3296, 0.181, 0.6035], ["O", 0.5286, 0.9661, 0.9048], ["O", 0.4147, 0.3914, 0.7026], ["O", 0.6057, 0.1003, 0.5522], ["O", 0.9168, 0.3016, 0.7202], ["O", 0.7589, 0.7585, 0.4832], ["O", 0.0985, 0.4004, 0.8537], ["O", 0.9304, 0.3579, 0.5595], ["Al", 0.7182, 0.0145, 0.5803], ["O", 0.6166, 0.9507, 0.6251], ["O", 0.5775, 0.231, 0.8432], ["O", 0.8797, 0.5285, 0.8012], ["O", 0.7484, 0.0696, 0.6996], ["O", 0.0247, 0.9981, 0.7254], ["O", 0.0828, 0.5414, 0.5956], ["O", 0.0291, 0.2601, 0.9576], ["Al", 0.1275, 0.1331, 0.9437], ["O", 0.6813, 0.381, 0.565], ["Al", 0.1855, 0.0508, 0.8535], ["Al", 0.6192, 0.0744, 0.6621], ["O", 0.6336, 0.6191, 0.9831], ["O", 0.8695, 0.552, 0.7043], ["O", 0.6214, 0.7232, 0.8135], ["Al", 0.8186, 0.6722, 0.6703], ["O", 0.1649, 0.7461, 0.7265], ["O", 0.9735, 0.781, 0.5421], ["Al", 0.5146, 0.7986, 0.9072], ["O", 0.7845, 0.5713, 0.5428], ["Er", 0.7594, 0.4329, 0.7538], ["Al", 0.5359, 0.7196, 0.6996], ["Al", 0.2425, 0.397, 0.72], ["O", 0.0984, 0.008, 0.577], ["O", 0.1508, 0.6343, 0.8153], ["Er", 0.7766, 0.6493, 0.8524], ["Al", 0.4133, 0.9197, 0.761], ["Al", 0.8181, 0.2317, 0.671], ["O", 0.1998, 0.2806, 0.5961], ["O", 0.1108, 0.6205, 0.4502], ["O", 0.5756, 0.4752, 0.6356], ["O", 0.2295, 0.2258, 0.7141], ["O", 0.9883, 0.9801, 0.4877], ["Al", 0.2147, 0.4404, 0.588], ["Al", 0.5929, 0.2508, 0.5789], ["Er", 0.1644, 0.6811, 0.541], ["Al", 0.9755, 0.4304, 0.6911], ["O", 0.8923, 0.8777, 0.9862], ["O", 0.3628, 0.7772, 0.7859], ["Al", 0.2073, 0.327, 0.8198], ["O", 0.1486, 0.3733, 0.7698], ["O", 0.4487, 0.0161, 0.4827], ["Al", 0.4596, 0.5852, 0.6254], ["Al", 0.984, 0.9466, 0.5428], ["O", 0.1521, 0.8704, 0.6561], ["Al", 0.518, 0.3996, 0.8251], ["O", 0.4888, 0.1873, 0.9523], ["O", 0.316, 0.5227, 0.6204], ["O", 0.8646, 0.8225, 0.6897], ["O", 0.8553, 0.8047, 0.8151], ["O", 0.977, 0.6021, 0.8762], ["Er", 0.2091, 0.6703, 0.6574], ["Al", 0.4299, 0.1636, 0.8321], ["Er", 0.7215, 0.8049, 0.7621], ["O", 0.5605, 0.3685, 0.77], ["Al", 0.8227, 0.4144, 0.5206], ["O", 0.447, 0.5391, 0.8079], ["O", 0.7284, 0.9896, 0.7825], ["O", 0.4147, 0.6962, 0.6645], ["O", 0.0743, 0.1098, 0.8928], ["Al", 0.4185, 0.0719, 0.9231], ["O", 0.8595, 0.2788, 0.8788], ["O", 0.679, 0.7902, 0.8997], ["O", 0.2718, 0.0431, 0.9537], ["O", 0.2823, 0.0725, 0.6436], ["O", 0.7628, 0.3048, 0.484], ["O", 0.3463, 0.0524, 0.5688], ["Al", 0.9352, 0.4722, 0.5999], ["Al", 0.6807, 0.529, 0.5899], ["Al", 0.2376, 0.6721, 0.7693], ["O", 0.1678, 0.896, 0.8576], ["O", 0.3684, 0.3179, 0.829], ["O", 0.6247, 0.1357, 0.445], ["O", 0.9321, 0.1124, 0.6545], ["O", 0.8274, 0.4793, 0.9543], ["O", 0.1289, 0.4731, 0.6863], ["O", 0.2903, 0.9745, 0.728], ["Al", 0.8175, 0.7309, 0.5343], ["O", 0.7037, 0.1713, 0.6233], ["Al", 0.3789, 0.3909, 0.5098], ["O", 0.8094, 0.0168, 0.873], ["Al", 0.1491, 0.8995, 0.7109], ["Er", 0.0576, 0.1824, 0.7565], ["Al", 0.4648, 0.6928, 0.8216], ["Al", 0.4532, 0.097, 0.5305], ["Al", 0.926, 0.1372, 0.8679], ["O", 0.4896, 0.4863, 0.485], ["O", 0.2439, 0.7816, 0.5904], ["O", 0.0719, 0.7533, 0.9477], ["Al", 0.4643, 0.4927, 0.7486], ["O", 0.5653, 0.6586, 0.5888], ["O", 0.1344, 0.1351, 0.4495], ["O", 0.7365, 0.8371, 0.5701], ["O", 0.4102, 0.7277, 0.8733], ["Al", 0.8477, 0.9644, 0.8192], ["O", 0.7728, 0.2664, 0.7921], ["O", 0.1649, 0.4962, 0.9525], ["O", 0.3026, 0.3049, 0.4712], ["O", 0.4967, 0.1153, 0.6974], ["Al", 0.634, 0.7932, 0.6112], ["O", 0.2569, 0.7669, 0.488]]}, "definitions": "The barrier for holes is the channel's valence edge less the insulator's, and that for electrons is the insulator's conduction edge less the channel's. By our own rule, the glass's valence edge passes over one filled level for every 20 anions, which in oxides usually puts it 0.2 to 0.7 eV under the highest, and with nitrogen can put it further. Its conduction edge passes over up to as many empty levels that are spread over fewer than ten atoms.", "run_times": ["r²SCAN and HSE06 on the channel's crystal in our DFT code (8 atoms): 26 s on 16 vCPUs (Intel Xeon).", "melt, quench and vibrations of the glass with PET-MAD, 6 runs (115 atoms): 2,138 to 3,420 s each on 4 vCPUs (AMD EPYC).", "r²SCAN relaxation of the glass in our DFT code, 6 runs (115 atoms): 118 to 234 s each on 16 vCPUs (AMD EPYC, Intel Xeon).", "levels of the glass in our DFT code, once with HSE06 and twice with dielectric-dependent PBE0, 6 runs (115 atoms): 159 to 412 s each on 16 vCPUs (AMD EPYC, Intel Xeon).", "melt and quench of the insulator on the channel with PET-MAD, 10 runs (229 atoms): 986 to 1,434 s each on 16 vCPUs (AMD EPYC).", "r²SCAN relaxation of the stack in our DFT code, 10 runs (229 atoms): 98 to 187 s each on 16 vCPUs (AMD EPYC, Intel Xeon)."]}